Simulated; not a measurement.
{"formula": "La6Pt4Bi", "space_group": "Cmcm", "property": "magnetic ground state among collinear orders", "method": {"name": "r²SCAN", "program": "dft", "known_error": "On metals with no moment on V to Ni or in an f shell in our tests, it told rightly whether a magnet has a net moment or is an antiferromagnet in 4 of 7, gave moments to 7 of 18 that have no magnetic order, and made weak magnets' moments several times too large. Its competing phases and elements may have used any of our builds. Put on one zero, their energies agreed within 0.13 meV per atom in nine of ten, but about one magnetic run in fifty ended in another state."}, "notes": ["The moments are spins alone, and a site's is that within a sphere whose radius is about 0.4 of its atom's shortest bond.", "A label such as La2 counts that element's sites, in the structure's order.", "The values with spin–orbit coupling rest on a further run, with no atom moved and the spins started along c. All the others leave it out."], "caution": "Some of these results are doubtful; see the notes after them.", "values": {"magnetic_order": "ferromagnetic", "kind_of_order_is_decided_in_this_method": false, "net_moment_μB_per_formula_unit": 0.71, "magnetisation_T": 0.025, "site_moments_μB": {"La2": 0.07, "La4": 0.04}, "spin_polarisation_at_fermi_level_percent": -1, "with_spin_orbit": {"net_spin_moment_μB_per_formula_unit": 0.67}, "without_it_on_the_same_k_points": {"net_spin_moment_μB_per_formula_unit": 0.67}, "list_of_orders": [{"order": "parallel spins", "energy_meV_per_magnetic_atom": 0}, {"order": "no moments", "energy_meV_per_magnetic_atom": 11.4}]}, "structure": {"cell": {"a": 4.365, "b": 14.147, "c": 21.63}, "sites": [["La", "4a", 0, 0, 0], ["La", "4c", 0, 0.1658, 0.25], ["La", "8f", 0, 0.2682, 0.5827], ["La", "8f", 0, 0.4632, 0.1556], ["Pt", "8f", 0, 0.0976, 0.1235], ["Pt", "8f", 0, 0.3629, 0.041], ["Bi", "4c", 0, 0.8438, 0.25]], "relaxed_in": "r²SCAN", "starting_structure": "a calculated one from the Alexandria database"}, "ground_state": {"method": "r²SCAN", "program": "dft", "energy_above_hull_meV_per_atom": 30}, "notes_on_the_results": {"notes": ["By their coarse meshes of k-points, the list's energies can be several meV off.", "The polarisation is averaged over about 0.1 eV, and is negative since it favours the minority spin.", "The magnetic order is undecided, since a rougher run with opposed spins, which are slight within the atomic spheres, ended near or below parallel spins and wasn't followed up. The values are for the lowest of the other states. DFT often gives a metal weak moments that the real one lacks, so this one's may not be real.", "No state is clearly lower than this one, of those found from five collinear starts. The list's distances and energies, per magnetic atom, are from rougher runs with fewer k-points, on the structure relaxed from parallel spins. With the two compared states relaxed and with the full k-points, the best other state lies 11.0 meV per magnetic atom higher. Most of the moment lies outside the spheres of the atoms that count as magnetic, so these energies aren't couplings between those atoms' spins. One rougher run, whose opposed spins are slight within the atomic spheres, ended 1.6 meV per magnetic atom below parallel spins, and isn't counted among the other states. So parallel spins may lead by less or not at all. The atoms that count as magnetic here are half of the La."]}}